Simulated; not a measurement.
{"formula": "Rb4TiO4", "space_group": "P-1", "property": "relaxed structure and formation energy", "method": {"name": "r²SCAN", "program": "dft", "known_error": "On oxides and halides in our tests, it missed measured formation enthalpies by 0.07 eV per atom and volumes by 1% on average. Its competing phases and elements may have used any of our builds. Put on one zero, their energies agreed within 0.13 meV per atom in nine of ten, but about one magnetic run in fifty ended in another state."}, "notes": ["A learned potential took the relaxation's first steps, and DFT finished it. No distortion of lower symmetry was looked for, except any that an order of spins or orbitals brings, so the crystal may be unstable against one.", "The hull is built from a list of measured and predicted phases of these elements, in the same method. Most of those were relaxed by a learned potential and then loosely by DFT, which in a few left the potential's cell as it was.", "In our tests the cohesive energies of 22 transition metals missed by 0.4 eV per atom on average, and a compound carries its elements' errors in proportion.", "A label such as Rb1 counts that element's sites, in the structure's order.", "The formation energy is relative to bcc Rb, ω-Ti (lower in r²SCAN than its usual form) and O₂ molecules.", "The relaxed crystal is itself among the listed phases, one from the Materials Project.", "In a wide-gap oxide of Ti, V, Nb, Ta, Mo or W, the gap in r²SCAN is typically 0 to 15% below the measured edge of absorption, by our tests."], "values": {"formation_energy_eV_per_atom": -2.215, "energy_above_hull_meV_per_atom": 0, "cohesive_energy_eV_per_atom": 4.33, "band_gap_eV": 3.43, "gap_is_direct": false, "least_direct_gap_eV": 3.52, "density_g_per_cm3": 3.91, "volume_Å3_per_atom": 21.43, "magnetic_order": "none", "dimensions_of_bonding": 3, "is_polar": false, "nearest_neighbours_Å": {"Ti–O": 1.83, "Rb–O": 2.75}, "neighbours": {"Rb1": "6 O at 2.82 to 3.32 Å", "Rb2": "4 O at 2.75 to 2.83 Å [RbO₄, with angles of 88 to 133°]", "Rb3": "5 O at 2.78 to 3.17 Å [1 more O at 3.63 Å]", "Rb4": "5 O at 2.76 to 3.00 Å [distorted RbO₅ square pyramid]", "Ti": "4 O (2 at 1.83 and 2 at 1.84 Å) [TiO₄ tetrahedron, angles 105 to 113°]", "O1, O3 and O4": "1 Ti at 1.83 to 1.84 Å and 5 Rb at 2.76 to 3.17 Å", "O2": "1 Ti at 1.83 Å and 5 Rb at 2.75 to 3.32 Å"}, "shortest_distances_of_other_pairs_Å": {"Rb–Rb": 3.34, "Rb–Ti": 3.48}, "lowest_mixture_of_other_formulas": [{"formula": "Rb6Ti2O7", "space_group": "P2_1/c", "share_of_atoms": 0.833, "formation_energy_eV_per_atom": -2.392, "structure_is_from": "the Materials Project"}, {"formula": "Rb2O", "space_group": "Fm-3m", "share_of_atoms": 0.167, "formation_energy_eV_per_atom": -1.059, "structure_is_from": "the Materials Project"}], "energy_above_that_mixture_meV_per_atom": -46}, "structure": {"cell": {"a": 6.692, "b": 6.737, "c": 9.86, "alpha": 72.07, "beta": 79.43, "gamma": 66.09}, "sites": [["Rb", "2i", 0.2165, 0.4647, 0.1251], ["Rb", "2i", 0.2439, 0.2675, 0.5353], ["Rb", "2i", 0.2491, 0.9116, 0.3437], ["Rb", "2i", 0.2792, 0.007, 0.9395], ["Ti", "2i", 0.2662, 0.6571, 0.7477], ["O", "2i", 0.0522, 0.7911, 0.8722], ["O", "2i", 0.1207, 0.6685, 0.6035], ["O", "2i", 0.431, 0.3682, 0.8419], ["O", "2i", 0.4419, 0.8224, 0.6865]], "relaxed_in": "r²SCAN", "before_relaxation": {"source": "a calculated one from the Materials Project", "space_group": "P-1", "cell": {"a": 6.674, "b": 6.711, "c": 9.95, "alpha": 71.74, "beta": 79.08, "gamma": 66.14}, "sites": [["Rb", "2i", 0.2142, 0.4679, 0.124], ["Rb", "2i", 0.2403, 0.2668, 0.5327], ["Rb", "2i", 0.2536, 0.9087, 0.3417], ["Rb", "2i", 0.28, 0.0087, 0.9385], ["Ti", "2i", 0.2689, 0.6589, 0.7484], ["O", "2i", 0.0503, 0.7952, 0.8704], ["O", "2i", 0.1276, 0.6655, 0.6045], ["O", "2i", 0.4345, 0.3699, 0.8452], ["O", "2i", 0.4461, 0.8261, 0.6882]]}}, "notes_on_the_results": {"notes": ["Another structure of this formula, one from the Materials Project in space group P2_1/c, is level with the crystal, and has nearly the same volume.", "No moments survive from a start with parallel spins.", "The band gap is indirect, from the zone-boundary point k = (0.5, 0.5, 0) to Γ. The least direct gap lies at Γ. Here k is in the reciprocal axes of the conventional cell."]}, "run_times": {"relaxation_and_ground_state": ["The learned potential PET-MAD, first guess at the structure, which DFT may not use (18 atoms): 13 s on 4 vCPUs (Intel Xeon).", "r²SCAN single point, 2 runs (18 atoms): 11 s (24 k-points, spin-polarised) and 14 s (120 k-points) on 16 vCPUs (AMD EPYC).", "r²SCAN relaxation (18 atoms, 24 k-points, 5 steps): 14 s on 4 vCPUs (Intel Xeon 6975P-C).", "r²SCAN single point with band energies (18 atoms, 24 k-points, bands at 104 k-points): 10 s on 16 vCPUs (AMD EPYC).", "r²SCAN single point with band energies (18 atoms, 24 k-points, bands at 29 k-points): 20 s on 4 vCPUs (Intel Xeon 6975P-C).", "Together these used 12 vCPU-minutes."]}}